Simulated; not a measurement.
{"formula": "Hg2ZnO2(SeO4)", "space_group": "P-1", "property": "orbital make-up of the electronic states", "method": {"name": "r²SCAN, with Löwdin's projections of the states", "program": "our DFT code", "known_error": "In our tests on 61 crystals, our DFT code and VASP agreed within 0.05 eV on a centre and 1 point on a share nine times in ten, but another choice of orbitals often changes a share by 10 to 60% of itself, and typically moves a centre by 0.1 eV, or by 0.3 for an early metal's d and 0.7 for a metal's p."}, "notes": ["Our DFT code projects the states on free atoms' orbitals, made orthogonal by Löwdin's method, and our own script averages over energy, so counts and shares are approximate.", "A shell's centre is the mean energy of the middle 80% of its filled states, over all its element's atoms, and its marks are the means around their 10% and 90% points. Its count includes its share of the bonds, so a formally empty shell has one too.", "What a shell has below the lowest energy that is counted, as in the 2s bands of N, O and F, is left out, so its count can be short.", "In our tests against measurement (in arXiv:1505.05245 and arXiv:2007.11150), r²SCAN put the d states of Zn and Cd 1.6 to 3.2 eV too high.", "Energies are from the valence-band top, and states are counted down to −12 eV, or −17 for Hg 5d and Zn 3d. A shell may have gaps between its marks, so its centre is a mean and needn't be a level. Weight in a distant band can pull a mark far out, and the centre too.", "The shares of the highest filled and the lowest empty state are means over any states that are degenerate with them. Those within 0.3 eV can differ, since a flatter band nearby can outweigh that state.", "These states are calculated without spin–orbit coupling, which would split Hg 5d and Se 4p.", "The remaining notes are on the crystal's structure and ground state.", "The gap of an oxide of Zn, Cd, In or tetravalent Sn in r²SCAN is often half the real one."], "caution": "Some of these results are doubtful; see the notes after them.", "structure": {"cell": {"a": 6.689, "b": 7.011, "c": 7.358, "alpha": 74.56, "beta": 67.1, "gamma": 64.33}, "sites": [["Hg", "2i", 0.1549, 0.3617, 0.3018], ["Hg", "2i", 0.3438, 0.6338, 0.7], ["Zn", "2i", 0.339, 0.1298, 0.7013], ["Se", "2i", 0.2082, 0.8787, 0.1728], ["O", "2i", 0.0652, 0.0757, 0.6808], ["O", "2i", 0.1651, 0.4528, 0.7228], ["O", "2i", 0.2184, 0.0946, 0.0156], ["O", "2i", 0.3098, 0.6671, 0.0625], ["O", "2i", 0.36, 0.8351, 0.3214], ["O", "2i", 0.457, 0.1844, 0.3693]], "relaxed_in": "r²SCAN", "starting_structure": "a guess, made by putting other elements into another crystal's structure, and relaxing or resizing it with learned potentials"}, "values": {"filled_shells": {"Hg 5d": {"electrons_per_atom": 9.7, "centre_eV": -5.24, "lower_mark_eV": -6.6, "upper_mark_eV": -3.2}, "Zn 3d": {"electrons_per_atom": 9.9, "centre_eV": -4.2, "lower_mark_eV": -5.4, "upper_mark_eV": -2.4}, "Se 4p": {"electrons_per_atom": 1.4, "centre_eV": -5.93, "lower_mark_eV": -6.8, "upper_mark_eV": -3.2}, "O 2p": {"electrons_per_atom": 5.0, "centre_eV": -2.83, "lower_mark_eV": -6.6, "upper_mark_eV": -0.7}}, "shares_within_0.3_eV_of_the_valence_band_top_percent": {"O 2p": 80, "Hg 5d": 9, "Zn 3d": 7, "the rest": 3}, "shares_within_0.3_eV_of_the_conduction_band_bottom_percent": {"O 2p": 22, "Hg 5d": 11, "the rest": 66}, "shares_of_the_highest_filled_state_percent": {"O 2p": 80, "Hg 5d": 11, "Zn 3d": 7, "the rest": 2}, "shares_of_the_lowest_empty_state_percent": {"O 2p": 19, "Hg 5d": 12, "the rest": 67}}, "ground_state": {"method": "r²SCAN", "program": "our DFT code", "energy_above_hull_meV_per_atom": 0, "magnetic_order": "none"}, "notes_on_the_results": {"notes": ["The rest of the states lies in shells that aren't named, such as most elements' outer s, or in no orbital, as between the atoms. At the conduction-band bottom it is so large that the named shells are a poor description. Most metals' empty p shells aren't projected on, so their neighbours' counts and shares take in part of that weight."]}, "run_times": {"this_property": ["Our DFT code, r²SCAN single point with density of states (20 atoms, 80 k-points, 810-point k-mesh for the density of states): 2.4 min on 16 vCPUs (Intel Xeon)."]}}